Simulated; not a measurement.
{"formula": "VSnSb", "space_group": "Fmmm", "property": "relaxed structure and formation energy", "method": {"name": "r²SCAN", "program": "dft", "known_error": "On magnetic metals in our tests, it missed measured formation enthalpies by 0.08 eV per atom and volumes by 2% on average. Its competing phases and elements may have used any of our builds. Put on one zero, their energies agreed within 0.13 meV per atom in nine of ten, but about one magnetic run in fifty ended in another state."}, "notes": ["A learned potential took the relaxation's first steps, and DFT finished it. No distortion of lower symmetry was looked for, except any that an order of spins or orbitals brings, so the crystal may be unstable against one.", "The values with spin–orbit coupling rest on a further run, with no atom moved and the spins started along c. All the others leave it out.", "The hull is built from a list of measured and predicted phases of these elements, in the same method. Most of those were relaxed by a learned potential and then loosely by DFT, which in a few left the potential's cell as it was.", "In our tests the cohesive energies of 22 transition metals missed by 0.4 eV per atom on average, and a compound carries its elements' errors in proportion.", "The states at the Fermi level are averaged over about 0.1 eV.", "The formation energy is relative to bcc V, grey Sn and rhombohedral Sb.", "r²SCAN puts grey tin, the reference for Sn, about 0.1 eV per atom too far below white tin, the metal (against the real difference in Mehl et al., arXiv:2010.07168). So a metal's formation energy can be about 0.1 eV too high for each Sn atom, as our fit to measured intermetallics also finds, with a wide scatter. That changes its energy above the hull only where elemental Sn is a competing phase.", "r²SCAN can give a metal moments that are too large, or that the real one lacks, and can choose the wrong order.", "r²SCAN's large moments on V made several metals' volumes over 5% too large in our tests."], "structure": {"cell": {"a": 5.588, "b": 9.225, "c": 9.669}, "sites": [["V", "8f", 0.25, 0.25, 0.25], ["Sn", "8h", 0, 0.1574, 0], ["Sb", "8i", 0, 0, 0.3466]], "relaxed_in": "r²SCAN", "before_relaxation": {"source": "a calculated one, made by putting other elements into a structure from the Materials Project or the Crystallography Open Database and relaxing it with the learned potential PET-OMat", "space_group": "Fmmm", "cell": {"a": 5.439, "b": 9.306, "c": 9.62}, "sites": [["V", "8f", 0.25, 0.25, 0.25], ["Sn", "8h", 0, 0.1607, 0], ["Sb", "8i", 0, 0, 0.3427]]}}, "values": {"formation_energy_eV_per_atom": -0.115, "energy_above_hull_meV_per_atom": 68, "cohesive_energy_eV_per_atom": 3.61, "band_gap_eV": 0.0, "states_at_fermi_level_per_eV_per_atom": 0.34, "unenhanced_sommerfeld_coefficient_mJ_per_K2_per_mol_of_atoms": 0.79, "density_g_per_cm3": 7.77, "volume_Å3_per_atom": 20.77, "magnetic_order": "antiferromagnetic", "kind_of_order_is_decided_in_this_method": true, "net_moment_μB_per_formula_unit": 0.0, "formation_energy_with_spin_orbit_eV_per_atom": -0.112, "band_gap_with_spin_orbit_eV": 0.0, "states_at_fermi_level_with_spin_orbit_per_eV_per_atom": 0.34, "dimensions_of_bonding": 3, "is_polar": false, "nearest_neighbours_Å": {"V–V": 2.79, "V–Sb": 2.85, "Sn–Sn": 2.9}, "neighbours": {"V": "2 V at 2.79 Å, 4 Sb at 2.85 Å and 4 Sn at 2.92 Å", "Sn": "3 Sn (1 at 2.90 and 2 at 3.27 Å), 4 V at 2.92 Å and 6 Sb (4 at 3.48 and 2 at 3.49 Å)", "Sb": "4 V at 2.85 Å, 3 Sb (1 at 2.97 and 2 at 3.36 Å) and 6 Sn (4 at 3.48 and 2 at 3.49 Å)"}, "lowest_mixture_of_other_formulas": [{"formula": "VSb", "space_group": "Cmcm", "share_of_atoms": 0.667, "formation_energy_eV_per_atom": -0.275, "structure_is_from": "the Materials Project"}, {"formula": "Sn", "share_of_atoms": 0.333}], "energy_above_that_mixture_meV_per_atom": 68}, "notes_on_the_results": {"notes": ["Another structure of this formula, one from OQMD in space group Fddd, lies 23 meV per atom above the crystal."]}, "run_times": {"relaxation_and_ground_state": ["r²SCAN single point, 12 runs (6 atoms): from 5 s (360 k-points, light settings) to 44 s (9×9×9 k-mesh, spin-polarised) on 4 vCPUs (AMD EPYC), summing to 3.9 min.", "r²SCAN single point, 14 runs (spin-polarised): from 5 s to 21 s (both of those: 12 atoms, 180 k-points, light settings) on 16 vCPUs (AMD EPYC), summing to 2.5 min.", "r²SCAN relaxation, 4 runs (spin-polarised): from 11 s (6 atoms, 7×7×7 k-mesh, 5 steps) to 17 s (6 atoms, 7×7×7 k-mesh, 6 steps) on 16 vCPUs (AMD EPYC), summing to 57 s.", "r²SCAN single point with band energies (12 atoms, 360 k-points, bands at 154 k-points, spin-polarised): 33 s on 16 vCPUs (AMD EPYC).", "r²SCAN single point with density of states (12 atoms, 90 k-points, 720-point k-mesh for the density of states, spin-polarised): 19 s on 16 vCPUs (AMD EPYC).", "r²SCAN+SOC single point with density of states (12 atoms, 90 k-points, 720-point k-mesh for the density of states): 77 s on 16 vCPUs (AMD EPYC).", "Together these used 1.8 vCPU-hours."]}}